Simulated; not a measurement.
{"formula": "Sr2BiAs2", "space_group": "P4/mbm", "property": "band gap", "method": {"name": "HSE06, without phonons or spin–orbit coupling", "program": "dft", "known_error": "In our tests HSE06 closed several narrow gaps, of up to 0.3 eV, and an optical one of 0.75 eV. A zero can also be false where the real crystal has a lower symmetry."}, "structure": {"cell": {"a": 8.188, "c": 4.235}, "sites": [["Sr", "4g", 0.1475, 0.6475, 0], ["Bi", "2b", 0, 0, 0.5], ["As", "4h", 0.34, 0.84, 0.5]], "relaxed_in": "r²SCAN+rVV10", "starting_structure": "a calculated one from the Alexandria database"}, "values": {"band_gap_eV": 0.0, "band_gap_with_spin_orbit_eV": null}, "ground_state": {"method": "r²SCAN+rVV10", "program": "dft", "energy_above_hull_meV_per_atom": 61, "band_gap_eV": 0.0, "band_gap_with_spin_orbit_eV": 0.0, "magnetic_order": "none"}, "notes_on_the_results": {"notes": ["HSE06 with spin–orbit coupling wasn't run, since so plain a metal would have no gap with it either."]}, "run_times": {"this_property": ["HSE06 single point with band energies (10 atoms, 64 k-points, bands at 5 k-points): 31 s on 16 vCPUs (AMD EPYC)."]}}